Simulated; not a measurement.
{"formula": "Cs3SiF7", "space_group": "P4/mbm", "property": "lattice thermal conductivity", "of": {"temperature_K": 300}, "method": {"name": "the phonons' Boltzmann equation with three-phonon, four-phonon and isotope scattering, and wave-like tunnelling between branches, on forces from r²SCAN", "program": "The DFT code, phono3py 4.13 and FourPhonon 1.3, with our own scripts for the force constants", "known_error": "In our tests near 300 K, some in PBEsol, crystals that were too anharmonic for this method or had imaginary modes came out at 0.3 to 4 times the measured value."}, "notes": ["An element's sites are numbered in the order in which the structure lists them.", "Wavevectors q are in the reciprocal axes of the conventional cell.", "The remaining notes are on the crystal's structure and ground state.", "The gap of a halide in r²SCAN is typically 25 to 35% too narrow, by our tests."], "caution": "Some of these results are doubtful; see the notes after them.", "structure": {"cell": {"a": 8.256, "c": 6.175}, "sites": [["Cs", "2a", 0, 0, 0], ["Cs", "4h", 0.1935, 0.6935, 0.5], ["Si", "2d", 0, 0.5, 0], ["F", "2b", 0, 0, 0.5], ["F", "4g", 0.1452, 0.6452, 0], ["F", "8k", 0.3973, 0.8973, 0.1953]], "relaxed_in": "r²SCAN", "starting_structure": "a measured one from the Crystallography Open Database"}, "values": {"conductivity_W_per_m_K": null}, "ground_state": {"method": "r²SCAN", "program": "dft", "energy_above_hull_meV_per_atom": 0, "magnetic_order": "none"}, "notes_on_the_results": {"notes": ["The conductivity isn't settled, since at 300 K the calculated widths of its phonons are on average 16.0% of their frequencies, counting none as over 100%, and we trust this perturbation theory only up to 8%. Without four-phonon scattering, whose calculated rates are unsure once they are so high, the mean width would be 5.6%. The fitted force constants give no imaginary phonon.", "The solution itself came to 0.47 W/(m K), as a mean over directions. That and the figures below may be far off, and count as no values. In our tests, crystals that were too anharmonic mostly came out at 0.4 to 0.9 times their measured conductivities, but CuI at 4 times. The force constants were fitted to the forces in 62 randomly displaced supercells, with Born charges found by perturbation theory with r²SCAN.", "By direction, the solution came to 0.45 W/(m K) in the plane of a and b, and 0.51 along c.", "The heat capacity is 1.81 MJ/(m³ K). In displacements as large as classical thermal motion's, the cubic forces are 17% of the harmonic ones. The strongest bonds set that figure, which says little of a loosely held atom. Over all the modes, most of which carry little heat, the phonons' widths are on average 16.0% of their frequencies, and would be 5.6% without four-phonon scattering. Four-phonon collisions make 34% of the scattering of those that carry the heat.", "Half of the heat is carried by phonons below 28 cm⁻¹, and nine tenths below 149, in a spectrum that reaches 767 and whose widest gap runs from 486 to 644. Half is carried by free paths of over 3.8 nm, in modes that hold 0.84% of the heat capacity. Half is carried by phonons that are faster than 1.6 km/s, and half by those that live longer than 2.5 ps. These medians follow whichever modes still carry the heat, so more scattering can raise them.", "By frequency, in steps of 20 cm⁻¹ from zero, the shares of the heat are 27, 39, 10, 8, 1, 2, 2, 4 and 3%, with 5% above 180. By branch, counted from the lowest at each wavevector, the first 6 carry 16, 25, 25, 2, 1 and 1%, and the other 60 together 30%.", "These are the 8 modes with the largest shares of the heat on this mesh of 441 wavevectors, each with its number of equivalent wavevectors, its frequency, speed and lifetime, and their joint share: branch 3 at q = (1/7, 0, 1/9), ×8, 27 cm⁻¹, 3.1 km/s, 4.2 ps, 4.6%; branch 3 at q = (1/7, 0, 0), ×4, 16 cm⁻¹, 2.6 km/s, 10 ps, 4.5%; branch 2 at q = (1/7, 0, 0), ×4, 11 cm⁻¹, 1.9 km/s, 17 ps, 3.8%; branch 3 at q = (0, 0, 1/9), ×2, 21 cm⁻¹, 3.3 km/s, 9.7 ps, 3.7%; branch 2 at q = (1/7, 0, 1/9), ×8, 15 cm⁻¹, 1.8 km/s, 10 ps, 3.6%; branch 3 at q = (1/7, 1/7, 0), ×4, 25 cm⁻¹, 3.0 km/s, 4.6 ps, 2.2%; branch 1 at q = (1/7, 0, 0), ×4, 11 cm⁻¹, 1.8 km/s, 10 ps, 2.2%; branch 3 at q = (1/7, 1/7, 1/9), ×8, 33 cm⁻¹, 3.0 km/s, 2.4 ps, 2.1%. The modes nearest Γ also stand for the longer waves that the mesh misses, so their shares, and those of the lowest frequencies, depend on the mesh. The four-phonon rates are sampled at random, so the lifetime and share of a mode that is scattered mostly that way can be far off.", "It would be 44% higher without four-phonon scattering, the same with one isotope of each element, and 1% lower by relaxation times, which treat every collision as resisting the flow. Tunnelling between modes gives 47% of it, or 0.22 W/(m K), which is left out of the shares of the heat above. Our own correction for the longest sound waves, which phono3py's mesh samples poorly, gives 7% of the conductivity. In grains of 100 nm, whose walls scatter every phonon, it is 0.44 W/(m K), or 94% as much. That includes 0.22 W/(m K) of tunnelling, which was calculated again with the walls' scattering added to the modes' widths. Of the heat in those grains, tunnelling aside, half is carried below 31 cm⁻¹ and nine tenths below 153, and the lowest three branches carry 63%. With tunnelling, the conductivity within such a grain is 0.43 W/(m K) along a, 0.43 along b and 0.48 along c. Tunnelling isn't calculated again for the mean values without four-phonon scattering and with one isotope of each element, but is held at 0.22 W/(m K).", "By the fitted force constants, the lowest optical mode at Γ is 43 cm⁻¹, moving the atoms mostly perpendicular to c, with 86% of its kinetic energy on Cs (66% on Cs1 and 21% on Cs2) and 11% on F; and the lowest mode of the waves that double the cell, at M, is 14 cm⁻¹, moving the atoms mostly perpendicular to c, with 78% of its kinetic energy on Cs (61% on Cs1 and 17% on Cs2) and 22% on F (10% on F3 and 10% on F2). Under 40 cm⁻¹ the fit can be off by tens of cm⁻¹, and can hide a weak instability. A mode can be low because its atoms are heavy, so these shares needn't show which atom is held most loosely.", "At 300 K its phonons are strongly damped. Heat then also shifts their frequencies, which is left out, and can change the value by a third or more.", "In its harmonic spectrum, by frozen waves, a mode at Γ or on the zone's boundary is too soft, beside the calculation's noise, to be sure of its frequency or that it's real."]}, "run_times": {"this_property": ["Drawing of randomly displaced supercells: 2 s on 4 vCPUs (AMD EPYC).", "r²SCAN single point, 62 runs: from 8 s (110 atoms, 1 k-point) to 33 s (110 atoms, 2×2×2 k-mesh) on 16 vCPUs (AMD EPYC), summing to 14 min.", "r²SCAN single point, 4 runs (66 atoms, 2 k-points): 14 to 16 s each on 4 vCPUs (AMD EPYC), summing to 59 s.", "r²SCAN DFPT permittivity and Born charges with their ground state (22 atoms, 24 k-points, further k-points of its own for the field's response): 12 s on 16 vCPUs (AMD EPYC).", "phono3py and FourPhonon, phonon Boltzmann transport with three-phonon scattering and randomly sampled four-phonon processes, after a fit of force constants to given forces (22 atoms, 441 three-phonon q-points): 4.0 min on 16 vCPUs (AMD EPYC).", "Together these used 5.0 vCPU-hours."]}}